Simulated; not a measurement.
{"material": "amorphous B₆₇Si₁₈Li₁₅ oxide", "family": "silicate glasses and oxynitrides", "design": {"base": "B", "second": "Li", "second_percent": 15, "third": "Si", "third_percent": 18, "fourth": null, "fourth_percent": 0, "nitrogen": 0}, "nominal_atomic_percent": {"B": 27.46, "Li": 6.15, "O": 59.02, "Si": 7.38}, "method": "The learned potential PET-MAD-S 1.6 cooled 6 melts of about 101 atoms (starting temperature 3100 to 3500 K) at 85 to 97 K/ps, with its pressure corrected to DFT's, to 45% of their starting temperature, and then to 300 K in a few ps. r²SCAN+rVV10 then relaxed each glass's atoms and volume at 0 K. Springs kept the hot anions from pairing. So fast a quench leaves more disorder than a real glass has, and the composition may really crystallise or unmix. VASP then calculated the cells in r²SCAN+rVV10 at one k-point, without spin. A cell counts as relaxed if no force is over 0.15 eV/Å. A learned potential proposes how the ions follow a strain or a field, and directions in which it slides are pinned. That can leave one cell's modulus a fifth too high. The moduli are Voigt's averages, an upper bound. Neighbours are counted within 1.32 times the cation's usual distance to its three nearest anions, and their means are over the cations. The mean bond length averages each kind of bond's median. The formation energy is from the elements' crystals and molecules, whose runs had their own cutoff and k-meshes, with no correction. The electrons' responses are plain r²SCAN's. The spectrum is of independent electrons on a finer mesh, with the empty bands raised by HSE06's shift. Tauc's line is fitted where α is 30,000 to 200,000 per cm, and no gap is given where it ends well below the cells' lowest transitions. The index is at 633 nm, from ε∞ in a finite field, with that spectrum's dispersion.", "check_against_measurements": {"summary": "Against measurements on dense films and bulk glasses of oxides and oxynitrides, this method's mean error, and its root-mean-square error in a change, were: density 1% low and 5% (45 cases); Young's modulus 18% low and 21% (29 cases); index 1% high and 3% (34 cases); dielectric constant κ 3% low and 37% (76 cases); Tauc gap 13% low and 23% (31 cases, and 1 with no value). Over amorphous materials of all sorts, they were 1% high and 2% for 50 bond lengths, and 1% high and 13% for 53 coordination numbers. No formation energy or thermal conductivity was compared.", "properties": {"density": {"bar": "met", "least_change_taken_as_resolved": "12%"}, "Young's modulus": {"bar": "missed, with an error in a change of 21% (23% among films), against a bar of 11% and 64% for predicting no change", "least_change_taken_as_resolved": "26%"}, "refractive index": {"bar": "missed, with an error in a change of 4.1% among films, against a bar of 3.5% and 19% for predicting no change", "least_change_taken_as_resolved": "7%"}, "dielectric constant κ": {"bar": "missed, with an error in a change of 37% (45% among films), against a bar of 15% and 90% for predicting no change", "least_change_taken_as_resolved": "57%"}, "Tauc gap": {"bar": "missed, with an error in a change of 23%, against a bar of 9% and 39% for predicting no change", "least_change_taken_as_resolved": "26%"}, "mean bond length": {"bar": "missed, with an error in a change of 2.7% among films, against a bar of 2% and 22% for predicting no change", "least_change_taken_as_resolved": "4%"}, "mean coordination number": {"bar": "missed, with an error in a change of 13% (15% among films), against a bar of 10% and 69% for predicting no change", "least_change_taken_as_resolved": "17%"}}}, "density_g_per_cm3": {"mean": 2.068, "standard_error": 0.041, "cells": 6}, "youngs_modulus_gpa": {"mean": 39.293, "standard_error": 2.478, "cells": 5}, "refractive_index": {"mean": 1.491, "standard_error": 0.009, "cells": 4}, "static_dielectric_constant": {"mean": 4.26, "standard_error": 0.137, "cells": 4}, "tauc_gap_ev": {"mean": 7.533, "standard_error": 0.057, "cells": 4}, "mean_coordination": {"mean": 3.406, "standard_error": 0.032, "cells": 6}, "mean_bond_length_angstrom": {"mean": 1.539, "standard_error": 0.004, "cells": 6}, "formation_energy_ev_per_atom": {"mean": -2.607, "standard_error": 0.004, "cells": 6}, "reuss_lower_bound_on_youngs_modulus_gpa": 28.55, "neighbours": {"B": {"O": {"number": 3.108, "median_distance_angstrom": 1.374}}, "Li": {"O": {"number": 4.027, "median_distance_angstrom": 2.012}}, "O": {"B": {"number": 1.446, "median_distance_angstrom": 1.374}, "Li": {"number": 0.415, "median_distance_angstrom": 2.012}, "Si": {"number": 0.501, "median_distance_angstrom": 1.621}}, "Si": {"O": {"number": 4.0, "median_distance_angstrom": 1.621}}}, "spectrum": {"note": "Near and below the gap it includes the defect states that so fast a quench leaves.", "photon_energy_ev": [6.5, 7.0, 7.5, 8.0, 8.5, 9.0, 9.5, 10.0, 10.5], "epsilon_2": [0.007, 0.018, 0.048, 0.111, 0.268, 0.688, 1.366, 1.808, 1.915]}, "notes_on_the_results": {"remarks": ["Cell 3 gave no elastic constants. They came out unstable, which this method's noise can cause.", "HSE06's highest filled and lowest empty levels at Γ, which may be a defect's, lie 6.17, 6.66, 6.70, 5.30 eV apart in the cells. It puts the six levels on each side of the gap 1.10 eV further apart, on average, than r²SCAN does.", "Tauc's line is fitted to the cells' mean r²SCAN spectrum of independent electrons, raised by that much, where α is 30,000 to 200,000 cm⁻¹. α first reaches 10,000 cm⁻¹ at 7.50 eV and 100,000 cm⁻¹ at 8.75 eV.", "The cells' own indices are 1.471, 1.503, 1.510, 1.481, and those cells' mean density is 2.021 g/cm³."]}, "run_times": ["melt and quench on the learned potential PET-MAD-S 1.6 (with VASP's single points, to correct its pressure), 6 runs (99 to 103 atoms): 2,539 to 8,258 s each on 4 vCPUs (AMD EPYC, Intel Xeon).", "r²SCAN+rVV10 relaxation in VASP, 6 runs (99 to 103 atoms): 300 to 1,458 s each on 16 vCPUs (AMD EPYC, Intel Xeon).", "r²SCAN response to a field in VASP, 4 runs (99 to 103 atoms): 634 to 1,350 s each on 16 vCPUs (AMD EPYC, Intel Xeon).", "r²SCAN response to a field in VASP (again, by damped steps, as the Born charges had missed their sum rule), 3 runs (100 to 103 atoms): 1,164 to 1,653 s each on 16 vCPUs (AMD EPYC).", "r²SCAN+rVV10 force constants in VASP, 4 runs (99 to 103 atoms): 407 to 702 s each on 16 vCPUs (AMD EPYC).", "r²SCAN+rVV10 elastic constants in VASP, 5 runs (100 to 103 atoms): 606 to 1,273 s each on 16 vCPUs (AMD EPYC, Intel Xeon).", "HSE06 levels in VASP, 4 runs (99 to 103 atoms): 105 to 154 s each on 16 vCPUs (AMD EPYC).", "r²SCAN optical spectrum in VASP, 4 runs (99 to 103 atoms): 349 to 671 s each on 16 vCPUs (AMD EPYC).", "r²SCAN+rVV10 elastic constants in VASP, with no result: 1,151 s on 16 vCPUs (AMD EPYC)."]}